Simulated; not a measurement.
{"material": "amorphous SiO₂/largely crystalline HfO₂ with an oxide layer of 75% Gd and 25% Ca", "family": "dipole layers between amorphous silica and largely crystalline hafnia", "design": {"dopant": "Gd", "codopant": "Ca", "share": 25}, "added_cations_1e14_per_cm2": {"Ca": 1.81, "Gd": 5.44}, "method": "Learned potentials made this structure. NEP89 quenched the two films, and PET-MAD relaxed them, and then, with every mass set to 25 u, melted the middle of the stack at 5000 K, held it at 3200 K for 4.5 ps, cooled it to 1400 K in 9 ps and then to 100 K, and relaxed it. r²SCAN in VASP at 420 eV (PAW, Γ point, dipole correction) then relaxed it for up to 12 steps, towards 0.12 eV/Å. Atoms tagged 0 stayed where the potentials put them, and those tagged 2 moved as one body. A threshold shift is the vacuum step of a blank, which is the same stack with a layer of HfO₂, less this stack's. The learned potential is poor for open 4f shells, so it melted Y in place of Gd, and only the DFT relaxation tells the two apart. There Gd is trivalent, with its 4f electrons held in the core, so their levels are left out of the gap. Our DFT code has no PAW file of Eu, Gd or Yb with 4f in the core, so VASP calculated these cells. The undoped ones are our DFT code's.", "check_against_measurements": "This method missed its check: for six elements, differences between mean shifts were 0.32 V off, where 0.25 was allowed and predicting no change gives 0.44. That supports a large change's direction, and not its size. The other quantities are unchecked. No measured shift was compared for Ca. Measured with Gd alone, in other stacks: about −0.35 V from a cap of unknown dose, though +0.11 V without the gate's silicon overlayer (Caraveo-Frescas et al., Applied Physics Letters, 2012).", "limits": "There is no silicon channel, gate metal or fixed charge, and the layer was put at the interface by hand. The potentials have no explicit long-range electrostatics. PET-MAD's energies favour large dipoles more than r²SCAN's do, so it probably exaggerates differences between layers. The slab's free faces can set its gap. The melt's height is fixed by an assumed volume for each oxide, which the added thickness mostly repeats.", "note": "This is one small glass. Its step scatters from glass to glass by 0.6 to 1.2 V, depending on the layer, so only the mean of many is a prediction. A state's shares are of its weight inside VASP's PAW spheres, and another division would give other shares.", "zero_of_the_shifts": "The blank only adds HfO₂ to HfO₂, which should shift nothing, yet its vacuum step lies 0.26 ± 0.05 V from that of the stack with no layer, for an unknown cause. So the zero of these shifts is unsure by about that much, and those from the blank were mostly more negative than the measured ones.", "threshold_shift_of_all_cells_V": {"mean": -0.67, "standard_error": 0.079, "cells": 127, "mean_from_the_stack_with_no_layer": -0.409}, "r2SCAN": {"vacuum_step_hafnia_less_silica_eV": 0.92, "slab_gap_eV": 3.336, "highest_filled_state_shares": {"O": 0.94, "Si": 0.0, "Hf": 0.06, "Gd": 0.0, "Ca": 0.0}, "lowest_empty_state_shares": {"O": 0.48, "Si": 0.42, "Hf": 0.0, "Gd": 0.08, "Ca": 0.01}, "threshold_shift_V": -2.711, "largest_force_left_eV_per_angstrom": 0.206, "dopants": {"Ca": {"effective_coordination_number": 5.46, "oxygen_bond_angstrom": 2.407, "share_of_its_oxygens_on_Si": 0.54, "share_of_its_oxygens_on_Hf": 0.54}, "Gd": {"effective_coordination_number": 4.98, "oxygen_bond_angstrom": 2.263, "share_of_its_oxygens_on_Si": 0.53, "share_of_its_oxygens_on_Hf": 0.6}}, "Si_O_Si_bridges": 40, "oxygens_on_one_Si": 15, "O_O_bonds": 0}, "structure_from_the_learned_potentials": {"cell_angstrom": [10.5, 10.5, 29.0], "elements": "O O Si O Si O Si O O O O Si O Si O O Si O O O O O O Si O O O O Si O O O Si Si Si O O Si O O Si O Si O O Si Si O O Si O Si Si O Si Si O O O O O O O O O O O Si O O Si Si Hf O O Hf O Hf Hf O O O O O O Hf O Hf O O O O O Hf Hf O Hf Hf O O Hf Hf O O Hf Hf Hf O O Hf O Hf O O O O O O Hf Hf O O O Hf O Hf O O O O O O O O O O O O Hf O O O Hf Hf Gd Gd O O O O Gd Ca Gd Gd O O O O O Gd O Ca O", "tags": "1110001100010010101011111100111101111010010011000101000010111001101101012222221122122222112122221221112112112121112222121212112111211111211211211111111111111111111", "positions_angstrom": [[7.802, 3.23, 10.298], [3.225, 5.964, 9.696], [2.432, 7.07, 10.649], [10.055, 2.446, 8.962], [4.059, 4.326, 6.012], [10.076, 6.903, 7.804], [4.118, 9.282, 13.494], [0.53, 4.125, 11.308], [9.13, 8.247, 5.925], [6.52, 6.773, 7.767], [8.006, 0.011, 5.857], [4.533, 9.263, 10.566], [5.602, 4.932, 5.946], [1.937, 6.441, 5.704], [1.089, 7.333, 9.729], [5.473, 0.71, 6.595], [3.912, 6.119, 13.985], [7.048, 4.171, 7.999], [4.915, 5.849, 15.248], [9.766, 10.467, 7.71], [9.116, 0.277, 10.168], [5.49, 8.281, 9.738], [3.121, 8.513, 10.598], [3.779, 1.663, 9.397], [5.161, 2.547, 9.193], [9.132, 5.948, 11.509], [3.003, 5.303, 5.166], [2.064, 6.485, 7.329], [9.757, 0.425, 11.649], [6.772, 4.13, 13.017], [2.64, 2.369, 10.4], [6.604, 6.58, 11.937], [3.913, 1.186, 6.439], [8.036, 7.157, 11.443], [6.442, 3.561, 9.488], [5.156, 10.056, 14.434], [2.036, 6.588, 12.062], [9.46, 9.825, 6.22], [5.721, 4.661, 10.46], [7.665, 1.368, 8.052], [1.809, 9.397, 5.962], [7.984, 7.554, 9.822], [6.841, 5.403, 6.944], [6.835, 9.361, 7.971], [8.297, 8.416, 12.388], [1.472, 2.814, 11.534], [6.793, 7.977, 8.826], [0.389, 10.054, 5.436], [3.007, 0.001, 5.729], [1.07, 9.617, 13.521], [3.948, 2.685, 5.72], [2.534, 5.142, 8.516], [1.074, 7.456, 8.165], [0.328, 6.162, 5.399], [9.141, 1.09, 8.726], [9.542, 6.713, 6.277], [2.15, 3.041, 13.013], [3.537, 4.511, 7.493], [4.306, 0.257, 10.017], [6.352, 6.947, 18.499], [1.12, 4.548, 8.608], [3.166, 1.264, 7.884], [1.465, 8.93, 7.524], [2.524, 5.352, 14.369], [5.051, 9.363, 12.108], [2.218, 7.992, 5.2], [0.27, 9.74, 12.1], [5.935, 5.11, 12.014], [8.254, 5.712, 6.164], [0.269, 1.718, 11.728], [6.946, 0.243, 7.101], [1.83, 3.852, 14.415], [9.884, 8.605, 23.396], [2.88, 2.108, 21.828], [8.129, 4.512, 23.823], [8.133, 0.698, 22.308], [9.879, 2.11, 21.825], [4.631, 0.698, 22.311], [3.97, 3.268, 17.192], [4.815, 2.923, 19.028], [2.881, 7.356, 21.811], [1.132, 9.75, 23.828], [7.501, 3.282, 19.326], [8.135, 9.754, 23.829], [9.883, 4.828, 22.009], [6.383, 8.606, 23.4], [6.381, 10.082, 22.019], [1.134, 5.943, 22.291], [0.999, 6.093, 20.169], [10.199, 1.639, 18.209], [4.629, 9.753, 23.834], [8.871, 7.211, 17.314], [9.887, 7.356, 21.809], [2.883, 3.361, 23.409], [6.382, 3.364, 23.404], [8.13, 2.068, 23.78], [1.774, 8.429, 17.847], [9.881, 3.362, 23.407], [9.884, 10.082, 22.013], [4.626, 5.506, 20.159], [9.734, 5.425, 16.36], [9.692, 6.971, 19.403], [4.634, 2.066, 23.785], [1.943, 3.534, 19.544], [4.773, 6.637, 17.26], [1.132, 0.697, 22.307], [9.928, 10.332, 19.302], [2.99, 1.563, 17.746], [1.132, 7.307, 23.767], [7.25, 8.647, 17.641], [1.133, 4.506, 23.825], [2.72, 5.395, 19.493], [4.482, 5.355, 12.681], [8.53, 8.776, 19.284], [6.382, 4.829, 22.003], [8.135, 7.314, 23.762], [6.378, 2.108, 21.824], [2.884, 4.826, 22.011], [6.44, 5.022, 19.39], [8.133, 5.946, 22.289], [5.764, 4.766, 17.429], [4.634, 4.51, 23.825], [8.298, 0.858, 20.173], [2.882, 8.604, 23.399], [0.592, 8.583, 19.465], [6.42, 1.506, 19.561], [1.128, 2.063, 23.782], [3.171, 5.091, 17.534], [9.985, 5.069, 18.332], [2.537, 9.794, 16.692], [6.384, 7.359, 21.81], [0.324, 10.441, 14.718], [2.249, 2.968, 15.692], [4.616, 0.716, 20.218], [10.416, 9.719, 17.319], [1.209, 0.705, 20.148], [4.636, 7.313, 23.762], [5.446, 8.404, 16.669], [2.908, 1.777, 19.756], [2.882, 10.081, 22.015], [8.163, 5.858, 20.172], [3.298, 7.347, 18.508], [4.633, 5.945, 22.29], [9.948, 8.452, 15.699], [6.439, 4.139, 15.316], [1.112, 1.032, 16.557], [6.544, 0.088, 18.104], [3.856, 7.727, 13.859], [0.835, 7.157, 16.691], [5.219, 2.48, 15.908], [0.223, 6.174, 13.108], [4.693, 0.083, 16.593], [7.263, 9.751, 13.679], [9.716, 4.42, 9.573], [8.548, 0.805, 12.695], [0.786, 8.12, 14.055], [2.655, 9.98, 13.335], [8.042, 9.236, 15.672], [8.392, 4.112, 16.006], [9.773, 3.236, 19.597], [9.335, 6.687, 14.811], [8.704, 3.127, 12.422], [0.262, 4.342, 14.523]]}, "structure_after_r2SCAN": {"cell_angstrom": [10.5, 10.5, 29.0], "elements": "O O Si O Si O Si O O O O Si O Si O O Si O O O O O O Si O O O O Si O O O Si Si Si O O Si O O Si O Si O O Si Si O O Si O Si Si O Si Si O O O O O O O O O O O Si O O Si Si Hf O O Hf O Hf Hf O O O O O O Hf O Hf O O O O O Hf Hf O Hf Hf O O Hf Hf O O Hf Hf Hf O O Hf O Hf O O O O O O Hf Hf O O O Hf O Hf O O O O O O O O O O O O Hf O O O Hf Hf Gd Gd O O O O Gd Ca Gd Gd O O O O O Gd O Ca O", "tags": "1110001100010010101011111100111101111010010011000101000010111001101101012222221122122222112122221221112112112121112222121212112111211111211211211111111111111111111", "positions_angstrom": [[7.814, 3.185, 10.294], [3.268, 6.012, 9.643], [2.469, 7.121, 10.578], [10.055, 2.446, 8.962], [4.059, 4.326, 6.012], [10.076, 6.903, 7.804], [4.08, 9.048, 13.487], [0.646, 4.082, 11.341], [9.13, 8.247, 5.925], [6.52, 6.773, 7.767], [8.006, 0.011, 5.857], [4.513, 9.246, 10.52], [5.602, 4.932, 5.946], [1.937, 6.441, 5.704], [1.066, 7.282, 9.726], [5.473, 0.71, 6.595], [3.92, 5.901, 13.922], [7.048, 4.171, 7.999], [4.905, 5.491, 15.16], [9.766, 10.467, 7.71], [9.085, 0.256, 10.143], [5.482, 8.26, 9.714], [3.057, 8.598, 10.361], [3.823, 1.641, 9.377], [5.185, 2.526, 9.135], [9.216, 5.941, 11.443], [3.003, 5.303, 5.166], [2.064, 6.485, 7.329], [9.752, 0.381, 11.615], [6.713, 3.936, 12.862], [2.667, 2.32, 10.344], [6.682, 6.458, 11.94], [3.913, 1.186, 6.439], [8.077, 7.111, 11.432], [6.475, 3.52, 9.462], [5.141, 9.803, 14.415], [2.2, 6.671, 12.027], [9.46, 9.825, 6.22], [5.728, 4.66, 10.352], [7.665, 1.368, 8.052], [1.809, 9.397, 5.962], [7.976, 7.536, 9.818], [6.841, 5.403, 6.944], [6.835, 9.361, 7.971], [8.285, 8.399, 12.348], [1.519, 2.705, 11.493], [6.793, 7.977, 8.826], [0.389, 10.054, 5.436], [3.007, 0.001, 5.729], [1.008, 9.441, 13.423], [3.948, 2.685, 5.72], [2.544, 5.144, 8.52], [1.074, 7.456, 8.165], [0.328, 6.162, 5.399], [9.141, 1.09, 8.726], [9.542, 6.713, 6.277], [2.271, 2.797, 12.944], [3.537, 4.511, 7.493], [4.406, 0.27, 10.022], [6.428, 6.35, 18.369], [1.145, 4.529, 8.645], [3.166, 1.264, 7.884], [1.465, 8.93, 7.524], [2.524, 5.096, 14.233], [4.951, 9.172, 12.076], [2.218, 7.992, 5.2], [0.274, 9.666, 11.977], [5.952, 5.015, 11.924], [8.254, 5.712, 6.164], [0.272, 1.669, 11.671], [6.946, 0.243, 7.101], [1.904, 3.556, 14.357], [9.914, 7.877, 23.168], [2.91, 1.38, 21.599], [8.159, 3.784, 23.595], [8.163, -0.03, 22.08], [9.908, 1.382, 21.596], [4.661, -0.03, 22.083], [3.992, 2.742, 17.116], [4.916, 2.317, 18.891], [2.91, 6.628, 21.583], [1.162, 9.022, 23.6], [7.54, 2.663, 19.134], [8.165, 9.026, 23.601], [9.912, 4.1, 21.78], [6.413, 7.879, 23.172], [6.411, 9.355, 21.79], [1.164, 5.216, 22.063], [0.913, 5.322, 19.939], [10.19, 1.095, 18.159], [4.659, 9.025, 23.605], [8.833, 6.706, 17.041], [9.917, 6.628, 21.58], [2.912, 2.633, 23.181], [6.411, 2.636, 23.176], [8.16, 1.34, 23.552], [1.735, 7.875, 17.607], [9.91, 2.634, 23.178], [9.913, 9.354, 21.784], [4.657, 4.919, 19.935], [9.692, 4.966, 16.035], [9.689, 6.378, 19.187], [4.663, 1.338, 23.556], [2.172, 2.964, 19.239], [4.81, 6.112, 17.198], [1.162, -0.031, 22.078], [9.953, 9.757, 19.17], [3.066, 0.989, 17.558], [1.162, 6.58, 23.538], [7.25, 8.104, 17.526], [1.162, 3.778, 23.596], [2.742, 4.889, 19.321], [4.486, 5.257, 12.561], [8.566, 8.154, 19.119], [6.412, 4.101, 21.775], [8.165, 6.586, 23.534], [6.407, 1.381, 21.596], [2.914, 4.098, 21.782], [6.472, 4.393, 19.22], [8.163, 5.219, 22.061], [5.79, 4.208, 17.274], [4.663, 3.782, 23.597], [8.288, 0.163, 19.996], [2.912, 7.877, 23.171], [0.586, 7.919, 19.247], [6.463, 0.908, 19.409], [1.158, 1.335, 23.553], [3.252, 4.598, 17.389], [9.928, 4.53, 17.962], [2.489, 9.265, 16.49], [6.414, 6.631, 21.582], [0.259, 10.288, 14.579], [2.29, 2.649, 15.618], [4.642, 0.062, 19.988], [10.437, 9.183, 17.176], [1.297, 0.018, 19.92], [4.666, 6.585, 23.534], [5.441, 7.88, 16.608], [2.965, 1.148, 19.564], [2.912, 9.353, 21.787], [8.254, 5.127, 19.955], [3.252, 6.822, 18.344], [4.662, 5.217, 22.061], [9.87, 8.006, 15.55], [6.313, 3.671, 15.121], [1.094, 0.595, 16.476], [6.593, -0.476, 17.953], [3.864, 7.507, 13.925], [0.804, 6.634, 16.415], [5.166, 1.971, 15.764], [0.403, 5.924, 12.966], [4.664, -0.463, 16.592], [7.288, 9.684, 13.715], [9.699, 4.419, 9.635], [8.577, 0.761, 12.693], [0.684, 7.938, 13.922], [2.616, 9.732, 13.298], [8.023, 8.843, 15.603], [8.422, 3.647, 15.344], [9.777, 2.832, 19.453], [9.33, 6.301, 14.549], [8.813, 3.074, 12.788], [0.322, 4.0, 14.386]]}, "run_times": ["melt and quench of 2 cells with the learned potential PET-MAD, 64 runs (163 atoms): 2,271 to 5,568 s each on 4 vCPUs (AMD EPYC, Intel Xeon).", "r²SCAN relaxation in VASP, 127 runs (163 atoms): 936 to 10,244 s each on 16 vCPUs (AMD EPYC, Intel Xeon).", "HSE06 single point in VASP, 4 runs (163 atoms): 1,462 to 2,427 s each on 16 vCPUs (AMD EPYC, Intel Xeon)."]}